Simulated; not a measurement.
{"formula": "AgSn2Sb3", "space_group": "Cc", "property": "orbital make-up of the electronic states", "method": {"name": "r²SCAN+rVV10, with Löwdin's projections of the states", "program": "our DFT code", "known_error": "In our tests on 61 crystals, our DFT code and VASP agreed within 0.05 eV on a centre and 1 point on a share nine times in ten, but another choice of orbitals often changes a share by 10 to 60% of itself, and typically moves a centre by 0.1 eV, or by 0.3 for an early metal's d and 0.7 for a metal's p."}, "notes": ["Our DFT code projects the states on free atoms' orbitals, made orthogonal by Löwdin's method, and our own script averages over energy, so counts and shares are approximate.", "A shell's centre is the mean energy of the middle 80% of its filled states, over all its element's atoms, and its marks are the means around their 10% and 90% points. Its count includes its share of the bonds, so a formally empty shell has one too.", "Energies are from the Fermi level, and states are counted down to −12 eV, or −17 for Sn 5s, Sn 5p, Sb 5s and Sb 5p. A shell may have gaps between its marks, so its centre is a mean and needn't be a level. Weight in a distant band can pull a mark far out, and the centre too.", "Densities of states are of both spins, and are converged to about 5%, except beside narrow peaks and in dips. Those at the Fermi level are averaged over about 0.1 eV, so beside a steep edge they take in its tail.", "The rest of the states lies in shells that aren't named, such as most elements' outer s, or in no orbital, as between the atoms. Most metals' empty p shells aren't projected on, so their neighbours' counts and shares take in part of that weight.", "These states are calculated without spin–orbit coupling, which would split Sb 5p and Sn 5p."], "structure": {"cell": {"a": 7.872, "b": 13.724, "c": 7.896, "beta": 109.16}, "sites": [["Ag", "4a", 0, 0.0844, 0], ["Sn", "4a", 0.0063, 0.2501, 0.5143], ["Sn", "4a", 0.0258, 0.4186, 0.0154], ["Sb", "4a", 0.3671, 0.0812, 0.1329], ["Sb", "4a", 0.3913, 0.2535, 0.6302], ["Sb", "4a", 0.4017, 0.423, 0.1416]], "relaxed_in": "r²SCAN+rVV10", "starting_structure": "a calculated one from the Alexandria database"}, "values": {"filled_shells": {"Ag 4d": {"electrons_per_atom": 9.8, "centre_eV": -4.88, "lower_mark_eV": -5.3, "upper_mark_eV": -3.5}, "Sn 5s": {"electrons_per_atom": 1.4, "centre_eV": -8.2, "lower_mark_eV": -11.2, "upper_mark_eV": -4.9}, "Sn 5p": {"electrons_per_atom": 2.4, "centre_eV": null, "lower_mark_eV": null, "upper_mark_eV": -1.6}, "Sb 5s": {"electrons_per_atom": 1.7, "centre_eV": -9.72, "lower_mark_eV": -11.3, "upper_mark_eV": -4.5}, "Sb 5p": {"electrons_per_atom": 3.5, "centre_eV": -3.07, "lower_mark_eV": -6.5, "upper_mark_eV": -0.9}}, "states_at_the_fermi_level_per_eV_per_atom": 0.054, "mean_states_per_eV_per_atom_in_ranges_from_the_fermi_level": {"−1.5 to 0 eV": 0.35, "−0.3 to 0 eV": 0.086, "0 to 0.3 eV": 0.059, "0 to 1.5 eV": 0.45}, "shares_at_the_fermi_level_percent": {"Sb 5p": 62, "Sn 5p": 12, "Sn 5s": 9, "Sb 5s": 6, "Ag 4d": 6, "the rest": 5}, "states_at_the_fermi_level_per_eV_per_atom_of_its_element": {"Ag 4d": 0.018, "Sn 5s": 0.015, "Sn 5p": 0.019, "Sb 5s": 0.006, "Sb 5p": 0.067}}, "ground_state": {"method": "r²SCAN+rVV10", "program": "our DFT code", "energy_above_hull_meV_per_atom": 73, "magnetic_order": "none"}, "notes_on_the_results": {"notes": ["Part of Sn 5p lies far down, among the s bands, which pull its lower mark down to −9.9 eV, and can pull its centre too, which comes out at −3.94 eV, so neither is given as a value.", "Within 1.5 eV of the Fermi level the density of states, per eV and atom and averaged over about 0.1 eV, is highest (0.89) at +1.05 eV. Within 1.5 eV of the Fermi level it is lowest (0.041) at +0.05 eV."]}, "run_times": {"this_property": ["Our DFT code, r²SCAN+rVV10 single point with density of states (12 atoms, 180 k-points, 900-point k-mesh for the density of states): 2.5 min on 16 vCPUs (AMD EPYC)."]}}